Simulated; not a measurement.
{"formula": "Zr3Co8Ga", "space_group": "P3m1", "property": "orbital make-up of the electronic states", "method": {"name": "r²SCAN, with Löwdin's projections of the states", "program": "our DFT code", "known_error": "In our tests on 61 crystals, our DFT code and VASP agreed within 0.05 eV on a centre and 1 point on a share nine times in ten, but another choice of orbitals often changes a share by 10 to 60% of itself, and typically moves a centre by 0.1 eV, or by 0.3 for an early metal's d and 0.7 for a metal's p."}, "notes": ["Our DFT code projects the states on free atoms' orbitals, made orthogonal by Löwdin's method, and our own script averages over energy, so counts and shares are approximate.", "A shell's centre is the mean energy of the middle 80% of its filled states, over all its element's atoms, and its marks are the means around their 10% and 90% points. Its count includes its share of the bonds, so a formally empty shell has one too.", "Energies are from the Fermi level, and states are counted down to −12 eV, or −17 for Zr 4d, Ga 4s and Ga 4p. A shell may have gaps between its marks, so its centre is a mean and needn't be a level. Weight in a distant band can pull a mark far out, and the centre too.", "Densities of states are of both spins, and are converged to about 5%, except beside narrow peaks and in dips. Those at the Fermi level are averaged over about 0.1 eV, so beside a steep edge they take in its tail.", "The rest of the states lies in shells that aren't named, such as most elements' outer s, or in no orbital, as between the atoms. Most metals' empty p shells aren't projected on, so their neighbours' counts and shares take in part of that weight.", "The remaining notes are on the crystal's structure and ground state.", "r²SCAN puts the magnetic metals Cr, Fe and Co too low in energy beside many of their compounds, so one that has been made can seem unstable, most of all where that element is among its competing phases.", "r²SCAN can give a metal moments that are too large, or that the real one lacks, and can choose the wrong order."], "caution": "The crystal's structure or ground state is in some doubt; see the notes after the results.", "values": {"filled_shells": {"Zr 4d": {"electrons_per_atom": 3.2, "centre_eV": -2.63, "lower_mark_eV": -5.1, "upper_mark_eV": -0.6}, "Co 3d": {"electrons_per_atom": 7.8, "centre_eV": -2.6, "lower_mark_eV": -4.4, "upper_mark_eV": -0.8}, "Ga 4s": {"electrons_per_atom": 1.2, "centre_eV": -7.32, "lower_mark_eV": -8.9, "upper_mark_eV": -2.9}, "Ga 4p": {"electrons_per_atom": 2.7, "centre_eV": -3.53, "lower_mark_eV": -6.1, "upper_mark_eV": -0.6}}, "states_at_the_fermi_level_per_eV_per_atom": 0.75, "mean_states_per_eV_per_atom_in_ranges_from_the_fermi_level": {"−1.5 to 0 eV": 0.96, "−0.3 to 0 eV": 0.9, "0 to 0.3 eV": 0.84, "0 to 1.5 eV": 1.03}, "shares_at_the_fermi_level_percent": {"Co 3d": 75, "Zr 4d": 14, "Ga 4p": 3, "the rest": 8}, "states_at_the_fermi_level_per_eV_per_atom_of_its_element": {"Zr 4d": 0.42, "Co 3d": 0.84, "Ga 4s": 0.033, "Ga 4p": 0.28}}, "structure": {"cell": {"a": 4.811, "c": 8.11}, "sites": [["Zr", "1a", 0, 0, 0], ["Zr", "1a", 0, 0, 0.3818], ["Zr", "1b", "1/3", "2/3", 0.5316], ["Co", "1c", "2/3", "1/3", 0.4426], ["Co", "1c", "2/3", "1/3", 0.9428], ["Co", "3d", 0.4983, 0.5017, 0.1925], ["Co", "3d", 0.8353, 0.1647, 0.699], ["Ga", "1b", "1/3", "2/3", 0.8922]], "relaxed_in": "r²SCAN", "starting_structure": "a guess, made by putting other elements into a structure that a learned potential had relaxed, and scaling its cell"}, "ground_state": {"method": "r²SCAN", "program": "our DFT code", "energy_above_hull_meV_per_atom": 74, "magnetic_order": "antiferromagnetic", "kind_of_order_is_decided_in_this_method": false}, "notes_on_the_results": {"notes": ["Within 1.5 eV of the Fermi level the density of states, per eV and atom and averaged over about 0.1 eV, is highest (1.41) at the lower end of that range. Within 1.5 eV of the Fermi level it is lowest (0.72) at −0.70 eV.", "The remaining notes are on the crystal's structure and ground state.", "Another structure of this formula, one from Alexandria in space group R3m, lies 10 meV per atom below the crystal.", "The magnetic order is undecided, since the lowest states are too close to rank with confidence."]}, "run_times": {"this_property": ["Our DFT code, r²SCAN single point with density of states (24 atoms, 243 k-points, 1,024-point k-mesh for the density of states, spin-polarised): 5.6 min on 16 vCPUs (Intel Xeon)."]}}